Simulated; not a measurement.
{"formula": "SiAs", "space_group": "R-3m", "property": "electric field gradients and quadrupole couplings", "method": {"name": "r²SCAN+rVV10", "program": "dft", "known_error": "In our tests on 74 crystals, 83 quadrupole couplings of various elements lay typically 10% from the measured ones, and within 25% four times in five, though small ones can be far off."}, "notes": ["The gradients are for atoms at rest. Vzz is the tensor's principal value of largest size. A coupling is the size of eQVzz/h, for the isotope's tabulated quadrupole moment Q (Stone, IAEA, INDC(NDS)-0833, 2021)."], "caution": "The crystal's structure or ground state is in some doubt; see the notes after the results.", "structure": {"cell": {"a": 3.675, "c": 23.364}, "sites": [["Si", "6c", 0, 0, 0.0497], ["As", "6c", 0, 0, 0.2378]], "relaxed_in": "r²SCAN+rVV10", "starting_structure": "a calculated one from the Alexandria database"}, "values": {"sites": {"Si": {"Vzz_1e21_V_per_m2": -2.04, "asymmetry": 0.0}, "As": {"Vzz_1e21_V_per_m2": -9.75, "asymmetry": 0.0, "Vzz_axis": "along c", "isotope": "75As", "quadrupole_coupling_size_MHz": 73.3, "highest_NQR_line_MHz": 36.7}}}, "ground_state": {"method": "r²SCAN+rVV10", "program": "dft", "energy_above_hull_meV_per_atom": 15, "magnetic_order": "none"}, "notes_on_the_results": {"notes": ["By Löwdin's projections, As's p orbital along the axis of Vzz holds 1.36 electrons, and the two across it 1.06 each on average. These counts move charge from anions to cations, so they compare only between sites with like neighbours, and to about 0.03 electron. In our tests such counts followed large changes of a gradient, but not always those of about 10%.", "The remaining notes are on the crystal's structure and ground state.", "The crystal's relaxation began in space group C2/m with 4 atoms in the primitive cell, and ended within 0.03 Å of the higher symmetry of space group R-3m.", "The crystal lies 15 meV per atom above another structure of this formula, one built by analogy with a form of SiP, in space group Cmc2_1.", "At its size, the gap in r²SCAN+rVV10 is typically 20 to 40% too narrow, by our tests, and can be under half the real one."]}, "run_times": {"this_property": ["r²SCAN+rVV10 single point with electric field gradients (4 atoms, 400 k-points): 11 s on 4 vCPUs (AMD EPYC).", "r²SCAN+rVV10 single point (4 atoms, 400 k-points): 12 s on 4 vCPUs (AMD EPYC).", "Together these used 92 vCPU-seconds."]}}